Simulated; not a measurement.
{"formula": "AgZn2GaS4", "space_group": "I-42m", "property": "dielectric response", "method": {"name": "r²SCAN perturbation theory, at 0 K", "program": "dft"}, "notes": ["The indices and the reflectance, at normal incidence, hold well below the gap and above the vibrations, and the polarisability is by Clausius and Mossotti's relation. A single permittivity is a mean over directions, and the single index and the reflectance follow from the mean electronic permittivity. The principal indices are listed lowest first, and the birefringence is their spread.", "Tensors have x along a and y in the plane of a and b, and a Born tensor is that of the atom at its site's listed position, with a row for each direction of the field.", "The listed frequencies are harmonic, at Γ and transverse, with each degenerate set given once. Stability away from Γ wasn't calculated.", "The static permittivity is for a cell that keeps its shape, so it leaves out any part from a piezoelectric strain.", "The remaining notes are on the crystal's structure and ground state.", "r²SCAN puts Cu's and Ag's filled d levels too high, so such a compound's gap is typically 0.6 to 1.1 eV too narrow, and can close."], "caution": "Some of these results are doubtful; see the notes after them.", "values": {"static_permittivity": 8.84, "electronic_permittivity": 5.85, "ionic_permittivity": 3.0, "refractive_index": 2.42, "principal_refractive_indices": [2.405, 2.424, 2.424], "birefringence": 0.019, "reflectance_below_the_gap": 0.172, "electronic_polarisability_Å3_per_formula_unit": 24.2, "static_permittivity_tensor": [[8.83, 0, 0], [0, 8.83, 0], [0, 0, 8.88]], "electronic_permittivity_tensor": [[5.88, 0, 0], [0, 5.88, 0], [0, 0, 5.79]], "born_charges_e": [{"site": "Ag", "mean": 0.92, "tensor": [[0.97, 0, 0], [0, 0.97, 0], [0, 0, 0.81]]}, {"site": "Zn", "mean": 2.09, "tensor": [[2.14, 0.09, 0], [-0.09, 2.14, 0], [0, 0, 1.99]]}, {"site": "Ga", "mean": 2.7, "tensor": [[2.58, 0, 0], [0, 2.58, 0], [0, 0, 2.94]]}, {"site": "S", "mean": -1.95, "tensor": [[-1.96, 0.09, 0.38], [0.09, -1.96, 0.38], [0.31, 0.31, -1.93]]}], "infrared_active_frequencies_cm-1": [58, 71, 116, 168, 200, 239, 263, 287, 348, 361], "permittivity_that_each_adds": [0.01, 0.01, 0.06, 0.19, 0.0, 0.81, 0.45, 1.06, 0.19, 0.21], "other_optical_frequencies_cm-1": [95, 276, 292, 316, 347], "highest_polar_longitudinal_frequency_cm-1": 387}, "structure": {"cell": {"a": 5.553, "c": 10.637}, "sites": [["Ag", "2a", 0, 0, 0], ["Zn", "4d", 0, 0.5, 0.25], ["Ga", "2b", 0, 0, 0.5], ["S", "8i", 0.2313, 0.2313, 0.3702]], "relaxed_in": "r²SCAN", "starting_structure": "a calculated one, made by putting other elements into a structure from the Materials Project or the Crystallography Open Database and relaxing it with the learned potential PET-OMat"}, "ground_state": {"method": "r²SCAN", "program": "dft", "energy_above_hull_meV_per_atom": 10, "magnetic_order": "none"}, "notes_on_the_results": {"notes": ["The k-mesh may be coarse for the vibrations. It wasn't refined further, since a small error in their forces would change the static permittivity by under 4%.", "Of the 3.00 that the ions add to the mean permittivity, 1.06 comes from the vibration at 287 cm⁻¹ (kinetic energy 74% S and 21% Zn), 0.81 from that at 239 cm⁻¹ (73% S and 21% Zn) and 0.45 from that at 263 cm⁻¹ (72% S and 15% Zn). The lowest vibration that adds 0.1 or more is at 168 cm⁻¹ (55% Zn, 16% Ag, 15% S and 14% Ga), and adds 0.19. The polar vibrations' mean frequency, weighted by what each adds and taken over inverse squares, is 259 cm⁻¹. That leaves out those under 168 cm⁻¹, which together add only 0.08.", "The lowest optical vibration's kinetic energy is 54% Ag, 31% Zn and 15% S, and the highest one's 79% S and 21% Ga."], "on_the_method": {"known_error": "In our tests against measurements, in r²SCAN, electronic permittivities over 5, in transition metals' compounds, were typically 16% too high (12 crystals), and static ones under 20 in those compounds were 13% off (10, mostly measured at room temperature)."}}, "run_times": {"this_property": ["r²SCAN DFPT Γ-point phonons, permittivity and Born charges with their ground state (8 atoms, 5×5×5 k-mesh, 5×5×5 k-mesh for the density and further k-points of its own for the field's response): 24 s on 16 vCPUs (AMD EPYC)."]}}